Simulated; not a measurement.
{"formula": "Fr2NaInAs2", "space_group": "Ibam", "property": "electric field gradients and quadrupole couplings", "method": {"name": "r²SCAN+rVV10", "program": "dft", "known_error": "In our tests on 74 crystals, 83 quadrupole couplings of various elements lay typically 10% from the measured ones, and within 25% four times in five, though small ones can be far off."}, "notes": ["The gradients are for atoms at rest. Vzz is the tensor's principal value of largest size. A coupling is the size of eQVzz/h, for the isotope's tabulated quadrupole moment Q (Stone, IAEA, INDC(NDS)-0833, 2021).", "Spin–orbit coupling is left out, which can move the gradients at and beside In. In our tests it moved some heavy elements' by next to nothing, and Bi's in Bi₂Se₃ by over half.", "We haven't compared a gradient at Fr with measurement, so the known error doesn't cover it.", "The remaining notes are on the crystal's structure and ground state.", "Nearly all the compounds of Fr from which the hull is built are copies of like elements' compounds, so a missing competing phase is likelier than usual."], "caution": "The crystal's structure or ground state is in some doubt; see the notes after the results.", "structure": {"cell": {"a": 6.975, "b": 16.878, "c": 6.89}, "sites": [["Fr", "8j", 0.2298, 0.1759, 0], ["Na", "4a", 0, 0, 0.25], ["In", "4b", 0.5, 0, 0.25], ["As", "8j", 0.2156, 0.4117, 0]], "relaxed_in": "r²SCAN+rVV10", "starting_structure": "a guess, made by putting other elements into another crystal's structure, with its cell estimated from like compounds, by learned potentials and a fit to DFT's volumes"}, "values": {"sites": {"Fr": {"Vzz_1e21_V_per_m2": -8.41, "asymmetry": 0.1}, "Na": {"Vzz_1e21_V_per_m2": 0.96, "asymmetry": 0.15, "isotope": "23Na", "quadrupole_coupling_size_MHz": 2.41, "highest_NQR_line_MHz": 1.21}, "In": {"Vzz_1e21_V_per_m2": -0.86, "asymmetry": 0.4, "isotope": "115In", "quadrupole_coupling_size_MHz": 16.1, "highest_NQR_line_MHz": 2.65}, "As": {"Vzz_1e21_V_per_m2": -13.3, "asymmetry": 0.01, "Vzz_axis": "at 87° to its shortest bond (to In)", "isotope": "75As", "quadrupole_coupling_size_MHz": 100, "highest_NQR_line_MHz": 50.1}}}, "ground_state": {"method": "r²SCAN+rVV10", "program": "dft", "energy_above_hull_meV_per_atom": 0, "magnetic_order": "none"}, "notes_on_the_results": {"notes": ["Among the atoms of As, Vzz lies along 2 different directions.", "By Löwdin's projections, As's p orbital along the axis of Vzz holds 1.65 electrons, and the two across it 1.34 each on average. These counts move charge from anions to cations, so they compare only between sites with like neighbours, and to about 0.03 electron. In our tests such counts followed large changes of a gradient, but not always those of about 10%.", "The remaining notes are on the crystal's structure and ground state.", "At its size, the gap in r²SCAN+rVV10 is typically 20 to 40% too narrow, by our tests, and can be under half the real one."]}, "run_times": {"this_property": ["r²SCAN+rVV10 single point with electric field gradients (12 atoms, 120 k-points): 50 s on 4 vCPUs (Intel Xeon).", "r²SCAN+rVV10 single point (12 atoms, 120 k-points): 66 s on 4 vCPUs (Intel Xeon).", "Together these used 7.7 vCPU-minutes."]}}